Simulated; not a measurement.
{"property": "binding of a point defect to a dislocation", "host": "Ge", "host_structure": "diamond-cubic", "dislocation": "Lomer edge dislocation", "burgers_vector": "1/2⟨110⟩, 4.02 Å long", "line": "⟨110⟩", "glide_plane": "{001}", "form": "5/7 ring (rings as seen along the line)", "defect": "Ga in place of Ge", "series": ["Substitutes for Ge, and its vacancy, at the Lomer edge dislocation in Ge, by defect", "Ga in place of Ge at the dislocations of Ge, by dislocation", "Substitutional Ga at the Lomer edge dislocation in diamond-cubic elements, by host"], "definition": "The defect's energy in the perfect crystal less that at its best place found at the core, each over the same cell without it, so that a positive value means attraction. The defect is defined by the atoms added and removed, and may take any shape. The main value has the Fermi level 12% of the way up each method's own gap, which is about as near to the middle as the clean cores stay neutral in HSE06, and on each side the charge that HSE06 makes stable there, among those found. The cores' own bands keep their filling.", "cell": "A periodic cell of 560 atoms, 16.1 Å long along the line, has two straight dislocations of opposite sign. Each lies 20 Å from the nearest other, and the cell was strained to cancel its mean stress, except along the line. One dislocation takes the defect.", "method": "Plane-wave PAW DFT in our DFT code, at 0 K, with no vibrations or spin–orbit coupling. Every run has a cutoff of 330 eV (the middle of its fade, and below the program's default for many elements), with our DFT code's larger frozen core for Ge, and Gaussian smearing of 0.01 eV. r²SCAN relaxed the structures, at its own lattice. The values in HSE06 and a dielectric-dependent r²SCAN hybrid (5.6% exact exchange, which is 1/ε∞ in r²SCAN) are single points on those. Each supercell's energy follows our DFT code's search for lower electronic states, magnetic ones included. The reference is a perfect supercell of 576 atoms with the same length along the line. Forces are under 0.02 eV/Å, at the k-point (¼, ¼, ¼). Charged cells have Kumagai and Oba's correction, with r²SCAN's static permittivity (a mean of 17.7), and the two cells are aligned by the potential at the atoms farthest from the cores. A charge counts only where our own test finds its carriers bound to the defect, and not spread through the cell or along a core. A carrier that only a hybrid's own relaxation would trap is missed.", "search": "At the core the learned potential PET-MAD made 60 relaxations, from unlike sites and from random leaps. At each charge of the main search another learned potential relaxed 40 starts. DFT relaxed 11 structures: the lowest of those and some sites picked for their strain or bonding, and at other charges its own lowest and some with a bond opened. The perfect crystal was searched likewise, with 3 in DFT.", "known_errors": "This kind of calculation missed its small check against measurements. In Si, r²SCAN binds neutral O 44% and neutral B 90% more strongly than measured, and neutral Au 53% more weakly, though measurements average over sites. A weaker check of sites, mostly against images of nitride alloys, passed with 9 of 10: in eight cases in GaN, AlN and diamond (four from one experiment) r²SCAN puts the solute on the observed side of the core, as its size alone would, and in GaN it picks the dislocation that gathers more Al, but not the one that gathers more Mg. Binding energies in other hosts, and the charge levels, are unchecked. In 15 repeats, a cell with 1.8 times the atoms changed r²SCAN's binding by 0.025 eV (3%) on average, and by up to 0.08 eV (20%) for a charged dopant in GaAs. In 5, a longer line changed it by 0.016 eV (1%) on average. In 29 random cases, two searches from different seeds, one twice as wide and neither with exchanges of atoms, gave main values within 0.05 eV in 25. For a vacancy and an interstitial in SiC they differed by 0.6 and 0.7 eV (19 and 66%). In 6 cases the energy at some charge differed by over 0.1 eV, so the other charges and the levels are less sure. On 67 bindings in 14 semiconductors, r²SCAN in VASP differed by 0.024 eV (2%) on average, and at most by 0.18 eV (43%), for Cu in InP. That leaves out five in which VASP ended in another spin state, and those in which it gave no value. In 58 tests of r²SCAN, PBEsol and RPBE on small cells, these settings gave forces within 0.5% of those at 600 eV with the default cores.", "doubts": ["Some of these results are doubtful; see the notes after them."], "charge": {"at_the_core": -1, "in_the_perfect_crystal": -1}, "binding_energy_eV": {"r²SCAN": 0.46, "HSE06": 0.53, "dielectric-dependent r²SCAN hybrid": 0.49}, "agreement": "All find attraction. They span 0.07 eV, or 14% of their mean size.", "by_charge": {"+1": {"r²SCAN at the core": "leaves holes in a band", "r²SCAN in the perfect crystal": "leaves holes in a band"}, "0": {"r²SCAN at the core": "leaves holes in a band", "r²SCAN in the perfect crystal": "leaves holes in a band"}, "−1": {"r²SCAN at the core": "4 Ge at 2.51–2.65 Å, 0.0 μB", "r²SCAN in the perfect crystal": "4 Ge at 2.43 Å, 0.0 μB", "binding_eV": {"r²SCAN": 0.46, "HSE06": 0.53}}}, "charge_levels": {"about": "Transitions between the charges that count, in eV above the perfect crystal's valence edge, so with no shallow, hydrogen-like ones. HSE06 has only the charges that r²SCAN makes stable in or near its gap, at the core or in the crystal. The core's are given only within the window in which the clean core stays neutral, as judged by the clean array's bands and by opening a bond to trap two carriers.", "HSE06": {"crystal's_gap": 0.77, "in_the_perfect_crystal": "none found", "window": [0.05, 0.14], "at_the_core": "none found", "binding_eV_with_the_Fermi_level_at_the_window's_ends": [0.53, 0.53]}}, "by_place": {"about": "r²SCAN's binding at each unlike place that it relaxed, with the charge −1 there and in the perfect crystal. ", "columns": ["x from the core's middle (Å)", "y", "the clean site's volume (% over the crystal's)", "nearest atoms", "binding (eV)"], "rows": [[0.0, -2.9, 22.3, "4 Ge at 2.51–2.65 Å", 0.46], [0.0, -4.4, 10.2, "4 Ge at 2.50–2.54 Å", 0.32], [-2.4, -1.6, 11.6, "4 Ge at 2.47–2.64 Å", 0.23], [2.8, -0.2, 5.5, "4 Ge at 2.40–2.59 Å", 0.15], [10.1, -7.6, 0.1, "4 Ge at 2.41–2.45 Å", 0.03, "between the dislocations"], [0.0, 4.5, -10.7, "4 Ge at 2.36 Å", -0.47]]}, "structures_in_r²SCAN": {"about": "Of the main states. Atoms are given in Å from the guest, with z along the line, and at the core y normal to {001}. The crystal's nearest neighbours are 2.46 Å apart. A Löwdin charge depends on its basis, and suits only a comparison of the two places.", "clean_core": {"period_ang": 4.02, "in_8.03_ang_of_line": {"rings_of_3_4_5_or_7_atoms": {"5": 4, "7": 4}, "atoms_without_their_four_usual_neighbours": {}}, "shortest_and_longest_bonds_ang": {"Ge–Ge": [2.37, 2.69]}, "least_and_greatest_bond_angle_deg": [97, 129]}, "at_the_core": {"ang_from_the_core's_middle": 2.9, "side": "away from the extra half-plane (stretched)", "clean_site's_Voronoi_volume_percent_over_the_crystal's": 22.3, "clean_site's_neighbours": {"Ge": 4}, "electron's_potential_energy_at_the_clean_site_over_the_far_atoms'_eV": -0.31, "nearest_atoms": "4 Ge at 2.51–2.65 Å", "ang_off_its_site": 0.01, "host_atoms_that_moved_over_0.3_bonds": 0, "Lowdin_charge_e": -0.07, "moment_added_to_the_cell_muB": 0.0, "charge_correction_eV": 0.04, "atoms": ["Ga 0.00 0.00 0.00", "Ge -0.01 -1.53 1.99", "Ge -0.01 -1.53 -1.98", "Ge 2.33 1.25 0.00", "Ge -2.34 1.25 0.00", "Ge 0.00 -0.03 -4.01", "Ge 0.00 -0.03 4.01", "Ge 2.03 -3.07 2.02", "Ge 2.03 -3.07 -2.02", "Ge -2.04 -3.07 -2.02", "Ge -2.04 -3.07 2.02", "Ge 4.33 -0.24 0.00", "Ge -4.33 -0.24 0.00", "Ge 2.79 2.67 1.98", "Ge 2.79 2.67 -1.99", "Ge -2.80 2.67 -1.98", "Ge -2.80 2.67 1.99"]}, "in_the_perfect_crystal": {"nearest_atoms": "4 Ge at 2.43 Å", "ang_off_its_site": 0.0, "host_atoms_that_moved_over_0.3_bonds": 0, "Lowdin_charge_e": -0.12, "moment_added_to_the_cell_muB": 0.0, "charge_correction_eV": 0.04, "atoms": ["Ga 0.00 0.00 0.00", "Ge 1.15 -0.81 1.98", "Ge 1.15 -0.81 -1.98", "Ge 0.00 2.43 0.00", "Ge -2.29 -0.81 0.00", "Ge 0.02 -0.01 4.01", "Ge 0.02 -0.01 -4.01", "Ge 1.17 -3.26 2.02", "Ge 3.46 -0.01 2.02", "Ge -1.15 3.29 1.99", "Ge -3.48 -0.01 1.99", "Ge -2.33 -3.26 0.00", "Ge 1.17 -3.26 -2.02", "Ge 2.30 3.29 0.00", "Ge 3.46 -0.01 -2.02", "Ge -3.48 -0.01 -1.99", "Ge -1.15 3.29 -1.99"]}}, "notes_on_the_results": {"doubts": ["In r²SCAN the clean cell would itself take up charge at that Fermi level, so the neutral line isn't the true reference there.", "Our DFT code warned of gap_may_close in HSE06 and the dielectric-dependent r²SCAN hybrid.", "So whatever happens over about 5 Å from a core may owe more to the cell than to a lone dislocation."]}, "run_times": ["r²SCAN relaxation of the host alone in the dipole's cell, with a search for lower electronic states, in our DFT code (560 atoms): 370 s on 32 vCPUs (AMD EPYC).", "a search of a defect's sites and shapes, with the learned potential PET-MAD, 2 runs (560 to 576 atoms): 139 to 210 s each on 16 vCPUs (AMD EPYC, Intel Xeon).", "r²SCAN relaxation of the defect in the dipole's cell, with a search for lower electronic states, in our DFT code, 11 runs (560 atoms): 28 to 62 s each on one H100.", "relaxations with a learned potential, and not DFT, 6 runs (560 to 576 atoms): 4 to 7 s each on one shared H100.", "HSE06 single point of the defect in the dipole's cell, with a search for lower electronic states, in our DFT code, 2 runs (560 atoms): 48 to 53 s each on one H100.", "HSE06 single point of the host alone in the dipole's cell, with a search for lower electronic states, in our DFT code (560 atoms): 45 s on one H200.", "r²SCAN relaxation of carriers that the clean core traps, in the dipole's cell, with a search for lower electronic states, in our DFT code, 2 runs (560 atoms): 383 to 656 s each on 32 vCPUs (AMD EPYC).", "dielectric-dependent r²SCAN hybrid single point of the defect in the dipole's cell, with a search for lower electronic states, in our DFT code (560 atoms): 71 s on one H100.", "dielectric-dependent r²SCAN hybrid single point of the host alone in the dipole's cell, with a search for lower electronic states, in our DFT code (560 atoms): 55 s on one H200.", "r²SCAN relaxation of the host alone in the perfect supercell, with a search for lower electronic states, in our DFT code (576 atoms): 359 s on 32 vCPUs (AMD EPYC).", "r²SCAN relaxation of the defect in the perfect supercell, with a search for lower electronic states, in our DFT code, 3 runs (576 atoms): 361 to 497 s each on 32 vCPUs (AMD EPYC).", "HSE06 single point of the defect in the perfect supercell, with a search for lower electronic states, in our DFT code (576 atoms): 49 s on one H200.", "HSE06 single point of the host alone in the perfect supercell, with a search for lower electronic states, in our DFT code (576 atoms): 46 s on one H200.", "dielectric-dependent r²SCAN hybrid single point of the defect in the perfect supercell, with a search for lower electronic states, in our DFT code (576 atoms): 63 s on one H200.", "dielectric-dependent r²SCAN hybrid single point of the host alone in the perfect supercell, with a search for lower electronic states, in our DFT code (576 atoms): 62 s on one H200."]}